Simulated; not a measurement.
{"formula": "Tl2Pt2O7", "space_group": "Fd-3m", "property": "refractive index and optical absorption", "method": {"name": "r²SCAN by independent particles, moved to HSE06's gap, without excitons, local fields, phonons or spin–orbit coupling", "program": "dft", "known_error": "In our tests on 54 crystals with direct gaps over 1.2 eV, it missed the refractive index measured below the gap by 3% on average, while Abbe numbers were about a quarter too high, and absorption near the edge was often only half the measured."}, "notes": ["If p, d or f levels of Tl and Pt form a band edge, spin–orbit coupling mixes them, which can brighten a weak or forbidden transition, though not one that parity forbids.", "The onsets share the error of HSE06's gap. We have no test on such crystals, and in our tests on nine compounds of Pd, Pt or Ir without moments, none an oxide, fluoride or chloride, HSE06 missed the measured gap by 0.3 eV on average, either way.", "The remaining notes are on the crystal's structure and ground state.", "With spin–orbit coupling a gap in r²SCAN is usually too narrow, so it needn't be nearer the real one than the gap without."], "caution": "Some of these results are doubtful; see the notes after them.", "structure": {"origin_choice": 2, "cell": {"a": 10.188}, "sites": [["Tl", "16c", 0, 0, 0], ["Pt", "16d", 0.5, 0.5, 0.5], ["O", "8a", 0.125, 0.125, 0.125], ["O", "48f", 0.4153, 0.125, 0.125]], "relaxed_in": "r²SCAN", "starting_structure": "a calculated one from the Materials Project"}, "values": {"refractive_index_at_long_wavelengths": 2.75, "electronic_permittivity": 7.55, "refractive_index_at_589_nm": 2.97, "abbe_number": null, "onset_of_direct_absorption_at_1_per_μm_eV": 3.01, "onset_above_band_gap_eV": 1.08, "onset_of_direct_absorption_at_10_per_μm_eV": 3.41, "direct_absorption_at_589_nm_per_μm": 0.0069, "efficiency_of_an_ideal_solar_cell_0.5_μm_thick_by_direct_absorption_percent": 4.4}, "ground_state": {"method": "r²SCAN", "program": "dft", "energy_above_hull_meV_per_atom": 0, "magnetic_order": "none"}, "notes_on_the_results": {"notes": ["Every transition is moved up by 0.88 eV, which makes the least direct gap 1.93 eV, as in HSE06. That is also its band gap.", "The transition across r²SCAN's least direct gap, at Γ, is forbidden or nearly so: its Kane energy 2|p|²/m is under 0.01 eV. The first transition at that point whose mean Kane energy is 1 eV or more lies 1.84 eV higher.", "Direct absorption that is under 1 per μm, but can still matter in a thick piece, begins at the least direct gap of 1.93 eV.", "Up to 9 eV, the mean ε₂, smoothed, has peaks of 12 at 3.7 eV, 16 at 4.8 eV and 5.9 at 7.0 eV.", "Light of 589 nm lies above the direct gap, so the index there is the real part of a complex one, which we haven't tested and which can change fast with the wavelength. The index rises by 0.2084 from 656 to 486 nm, for an Abbe number of 9.5, which doesn't count, since the crystal absorbs at or near those wavelengths.", "Sunlight (AM1.5G) offers 16.1 mA/cm² above the band gap of 1.93 eV, of which a film 500 nm thick on a mirror, with no reflection at its front, absorbs 3.0. With only the radiative loss of a perfect absorber with that gap, a film's efficiency would be 4.4%.", "Spin–orbit coupling, which is left out, narrows the least direct gap by 0.23 eV, and may move the onsets by as much. The absorption at 589 nm could then be much stronger.", "The remaining notes are on the crystal's structure and ground state.", "In our tests on compounds of Rh, Ir, Pd, Pt or Au with oxygen or a halogen, so narrow a gap in r²SCAN was typically 45 to 65% narrower than HSE06's, which may itself be too wide."]}, "run_times": {"this_property": ["HSE06 single point (22 atoms, 4×4×4 k-mesh): 28 s on 16 vCPUs (AMD EPYC).", "r²SCAN single point with independent-particle optics, 2 runs (22 atoms, 4×4×4 k-mesh): 16 s (1 k-point for the optics, 48 empty bands) and 2.6 min (80 empty bands) on 4 vCPUs (AMD EPYC).", "Together these used 19 vCPU-minutes."]}}